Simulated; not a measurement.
{"material": "amorphous In₂O₃", "defect": "F in place of O", "method": "These results are calculated by density functional theory, in the hybrid HSE06 unless a key names another functional. The film is modelled by 6 periodic cells, with no surface, which were chosen from 8 for a low energy and a wide gap. First the learned potential PET-MAD-S 1.6 quenched them from the melt at about 60 K/ps, with springs to keep hot anions from pairing. r²SCAN then aged each by keeping whichever of over 100 local disturbances lowered it, and r²SCAN+rVV10 relaxed it to zero stress. Plain r²SCAN then relaxed its atoms once more. Each site is a random O atom of a cell. The film only relaxes about the defect, and isn't melted or annealed with it, so an impurity that was there during growth may be bonded otherwise. Our plane-wave PAW DFT code relaxed each charge at fixed volume and spin, first in r²SCAN (500 eV) from distorted starts and from the neighbouring charges' structures, and then in HSE06 (450 eV) from the best of those, at the k-point (¼, ¼, ¼), with Γ too for the band edges. Spin–orbit coupling and zero-point motion are left out. Charged cells have Kumagai and Oba's correction, and vertical levels that of Gake et al., both in our own code, with the film's dielectric constants from perturbation theory in r²SCAN, at Γ in one to three of its cells.", "known_error": "In our tests, mostly on vacancies, H and main-group guests in oxides and nitrides, a site's thermodynamic level in HSE06 moved by 0.05 eV in VASP at the same structures (root mean square), by 0.2 in a cell four times as large, and by 0.2 with 60% more starts, which moved a mean of six sites by 0.1. Most hardly moved, and a few by 1 eV or more. Those starts moved HSE06's vertical levels by 0.4 eV, and formation energies in both HSE06 and r²SCAN by 0.2, apart from two sites in Si₃N₄. Where we compared them, HSE06's gaps of such cells lay from about 1.5 eV under measured ones (SiO₂ and AlN) to about 1 over (Nb₂O₅), so whether a level near an edge is in a real film's gap isn't settled.", "check_against_measurements": "In HSE06, eleven vertical levels in amorphous oxides were 0.9 eV from measured absorption, photoemission and detrapping energies (root mean square), which misses our bar of 0.6, though an absorption also has the attraction that these leave out. The error in a change was 1.2 eV, against 2.1 for predicting none. HSE06's thermodynamic levels in two silicate glasses failed against redox potentials in melts: under 80% of pairs were in order, and changes were worse than predicting none. A melt compensates each charge and these cells don't, and the errors follow the defect's charge, by about 1 eV for each unit.", "definitions": "A level is the Fermi level at which two relaxed charges are equal in energy, whatever barrier lies between them. A vertical level keeps the atoms of its first charge, and has no attraction between electron and hole. Each method's edges are its own highest filled and lowest empty levels of the same cell with nothing added. They can be tail states, and they and the film's own traps can lie on the miscoordinated atoms that a fast quench leaves. U is the level at which a charge gains an electron less that at which it loses one. It is given only at sites where every carrier is on or beside the defect, so its mean needn't be the difference of the mean levels. A carrier counts as spread if under about half of it lies in a sphere of 15 atoms' volume. So small a cell can't hold a shallow, hydrogen-like state. A state with no unpaired electron is spin-restricted. Each method has its own state of each charge, which is the lowest that it found, except that one with a spread carrier has to be 0.7 eV lower to count, and one with a carrier trapped elsewhere 0.5 eV. Charges that weren't tried can be lower, as the film itself can trap further carriers. A bond is any contact within 0.45 Å of the covalent radii's sum that no third atom bridges at over 80°. Formation energies have the Fermi level at the method's own valence edge, and exchange atoms with F₂ molecules and O₂ molecules. They leave out what the glass itself gained, where undoing the defect shows a gain. An atom's spin or share is that in its Voronoi cell.", "charges_tried": ["+1", "0", "−1"], "site": "5 of 6", "place_angstrom": [1.55, 10.74, 10.7], "bonds_of_the_O_that_was_there_in_r2scan": "In at 2.10, In at 2.19, In at 2.20, In at 2.26 Å", "the_host_cells_atoms_by_number_of_bonds_in_r2scan": {"In": {"4": 1, "5": 16, "6": 25}, "O": {"3": 18, "4": 45}}, "structure_before_relaxing_made_from_the_r2scan_host": {"lattice_angstrom": [[11.082, 0.088, -0.515], [0.084, 11.219, 0.023], [-0.516, 0.017, 11.372]], "positions_angstrom": {"In1": [3.21, 7.1, 1.6], "In2": [7.76, 7.06, 2.15], "In3": [7.23, 2.77, 7.62], "In4": [1.59, 1.68, 11.07], "In5": [4.67, 5.06, 7.81], "In6": [4.17, 2.0, 8.85], "In7": [0.44, 5.51, 0.31], "In8": [4.69, 6.57, 4.82], "In9": [-0.03, 9.4, 11.03], "In10": [6.62, 4.74, 10.38], "In11": [10.27, 2.87, 4.94], "In12": [2.03, 4.19, 6.14], "In13": [7.79, 0.8, 4.27], "In14": [5.88, 9.59, 2.87], "In15": [7.46, 8.31, 5.59], "In16": [10.37, 0.81, 7.76], "In17": [8.93, 3.39, 1.87], "In18": [9.41, 5.43, 7.63], "In19": [0.04, 0.72, 2.55], "In20": [10.26, 8.63, 7.57], "In21": [7.61, 4.67, 4.9], "In22": [3.17, 10.27, 1.17], "In23": [5.38, -0.2, 6.3], "In24": [1.41, 6.4, 8.99], "In25": [2.42, 9.97, 8.76], "In26": [5.77, 4.24, 2.2], "In27": [1.27, 4.18, 2.99], "In28": [5.88, 1.47, 0.74], "In29": [9.35, 2.78, 10.25], "In30": [10.54, 6.9, 4.77], "In31": [8.58, 10.85, 1.21], "In32": [5.67, 8.15, 8.27], "In33": [0.11, 8.11, 2.44], "In34": [7.49, 10.87, 8.99], "In35": [2.67, 9.39, 4.57], "In36": [10.71, 10.42, 4.84], "In37": [3.27, 1.39, 3.31], "In38": [5.89, 9.52, -0.27], "In39": [2.15, 0.8, 6.39], "In40": [2.9, 4.56, 11.06], "In41": [8.24, 7.45, 10.25], "In42": [4.92, 3.01, 5.35], "O43": [6.7, 10.21, 4.72], "O44": [1.82, 8.74, 1.4], "O45": [0.97, 8.45, 9.26], "O46": [10.6, 10.17, 0.95], "O47": [9.93, 4.34, 0.31], "O48": [9.5, 8.92, 5.66], "O49": [8.37, 2.82, 3.85], "O50": [9.68, 10.19, 8.94], "O51": [6.86, 9.66, 7.29], "O52": [3.96, 1.11, 5.29], "O53": [8.23, 4.2, 9.09], "O54": [4.55, 5.49, 1.16], "O55": [7.71, 6.32, 0.2], "O56": [0.66, 10.52, 7.33], "O57": [10.6, 7.63, -0.2], "O58": [6.84, 0.37, 2.34], "O59": [4.86, 2.38, 2.39], "O60": [2.57, 0.8, 8.45], "O61": [7.72, 5.04, 2.74], "O62": [6.73, 0.17, 10.93], "O63": [2.75, 3.33, 4.2], "O64": [5.63, 3.45, 9.09], "O65": [1.21, 6.13, 2.27], "O66": [6.93, 8.95, 9.85], "O67": [3.42, 7.65, 3.67], "O68": [1.97, 0.9, 1.71], "O69": [6.42, 7.64, 3.71], "O70": [8.74, 7.32, 8.28], "O71": [9.57, 11.17, 3.2], "O72": [7.42, 9.04, 1.39], "O73": [0.33, 4.84, 4.98], "O74": [9.01, 3.77, 6.41], "O75": [10.92, 2.77, 2.84], "O76": [11.05, 2.01, 9.34], "O77": [1.33, 0.1, 4.44], "O78": [5.76, 7.34, 6.39], "O79": [4.69, 11.21, 0.14], "O80": [4.67, 8.66, 1.22], "O81": [0.08, 6.66, 7.31], "O82": [2.88, 4.98, 8.99], "O83": [5.43, 4.7, 4.19], "O84": [6.99, 3.3, 0.66], "O85": [9.53, 1.6, 0.71], "O86": [5.79, 12.0, 8.19], "O87": [5.74, 6.25, 9.14], "O88": [3.49, 2.55, 10.79], "O89": [9.59, 0.9, 5.74], "O90": [1.75, 3.68, 0.8], "O91": [9.65, 7.33, 2.91], "O92": [4.15, 9.03, 9.37], "O93": [0.89, 2.47, 6.62], "O94": [6.27, 4.3, 6.54], "O95": [0.7, 8.58, 4.52], "O96": [3.92, 10.51, 3.19], "O97": [3.43, 9.99, 6.46], "O98": [1.84, 6.4, 11.13], "O99": [6.57, 1.68, 5.75], "O100": [8.49, 1.46, 8.64], "O101": [3.35, 5.79, 6.27], "O102": [3.7, 3.16, 7.07], "O103": [-0.19, 5.17, 9.62], "O104": [8.58, 6.38, 5.56], "F105": [1.55, 10.74, 10.7]}}, "gap_in_hse06_ev": 2.21, "gap_in_r2scan_ev": 1.24, "levels": [{"charges": "+1/0", "above_valence_edge_in_hse06_ev": null, "below_conduction_edge_in_hse06_ev": null, "notes_on_hse06": ["Here there is no value, as a carrier is spread over the cell at charge 0."]}, {"charges": "0/−1", "above_valence_edge_in_hse06_ev": null, "below_conduction_edge_in_hse06_ev": null, "notes_on_hse06": ["Here there is no value, as a carrier is spread over the cell at charge 0 and −1."]}], "states_in_hse06": [{"charge": "+1", "unpaired_electrons": 0, "lowest_of_the_charges_tried_at_fermi_levels": "throughout the gap", "formation_energy_in_hse06_ev": -3.62, "formation_energy_in_r2scan_ev": -2.89, "correction_included_in_hse06_ev": 0.12, "bonds_of_the_added_F": "In at 2.16, In at 2.29, In at 2.37 Å", "unpaired_electrons_tried_in_either_method": [0], "starts": {"HSE06": 1, "r²SCAN": 6}, "largest_force_ev_per_angstrom": 0.031, "relaxed_positions_of_atoms_that_moved_over_0.15_angstrom": {"In4": [1.54, 1.89, 11.2], "In25": [2.52, 9.85, 8.44]}}, {"charge": "0", "unpaired_electrons": 1, "carriers": "some spread over the cell", "bonds_of_the_added_F": "In at 2.16, In at 2.29, In at 2.37 Å", "atoms_with_most_spin": [{"atom": "In16", "spin": 0.02, "from_the_added_atom_angstrom": 3.4, "bonds": "O at 2.12, O at 2.16, O at 2.16, O at 2.17, O at 2.27 Å"}], "unpaired_electrons_tried_in_either_method": [1], "starts": {"HSE06": 3, "r²SCAN": 10}, "largest_force_ev_per_angstrom": 0.022, "relaxed_positions_of_atoms_that_moved_over_0.15_angstrom": {"In4": [1.55, 1.9, 11.19], "In25": [2.52, 9.85, 8.44]}}, {"charge": "−1", "unpaired_electrons": 0, "carriers": "some spread over the cell", "bonds_of_the_added_F": "In at 2.16, In at 2.30, In at 2.37 Å", "unpaired_electrons_tried_in_either_method": [0, 2], "starts": {"HSE06": 1, "r²SCAN": 17}, "largest_force_ev_per_angstrom": 0.03, "relaxed_positions_of_atoms_that_moved_over_0.15_angstrom": {"In4": [1.56, 1.9, 11.19], "In25": [2.52, 9.84, 8.44]}}]}